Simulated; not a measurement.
{"step": "Zr(CH3O)(CH3)* → Zr(CH3)* + CH3O*", "face": "D0₂₃-ZrAl₃(110)", "about": "Part of a network of reactions for the thermal atomic layer deposition of ZrAl3 on itself. The slab was cut from the crystal at rev-vdW-DF2's lattice (a = 4.007, c = 17.296 Å), and is 8.6 Å thick, with its lowest 57% of atoms held and Al outermost. In rev-vdW-DF2 it had the lowest surface energy of 26 endings of 5 low-index faces that aren't polar, each in its smallest cell, at chemical potentials midway between those of the film's equilibria with its two neighbouring solids. In rev-vdW-DF2's tests of this slab with Cl, CO and an adatom, a finer k-mesh than the energies' moved an energy of adsorption by up to 0.03 eV (1.9%), a wider cell (where the site was the same) by 0.01 eV (0.7%), and more held layers by 0.05 eV (3.6%), where the percentages are of those energies' mean size. The film is taken to be this form of the crystal, though it may grow in another, or be amorphous.", "method": "Plane-wave PAW DFT in our DFT code. rev-vdW-DF2 made the structures and vibrations, from starts that learned potentials proposed, and r²SCAN+rVV10, optB88-vdW and RPBE are single points on those structures. optB88-vdW is close kin to rev-vdW-DF2, so their agreement shows little, and RPBE has no dispersion, so it binds large fragments too weakly. A star marks what is adsorbed. Each fragment is alone in its cell on a clean face, where a film that grows is crowded and rough. Energies are electronic, with no zero-point energy unless they say so. The slab is Al66Zr18, with its lowest 48 atoms held, in a cell of 1.47 nm² by 25 Å, with a dipole correction. Its k-mesh is 2×2 shifted for structures and 3×3 shifted for energies, which are extrapolated from a Gaussian smearing of 0.2 eV. Each energy had a search for lower electronic states. rev-vdW-DF2's also tested for a magnet, and the other methods have spin only where it found one. Wavenumbers are with the slab held still, so by the reduced mass the stretch of a bond to one of its atoms is too low, by up to about half where that atom is much the lighter. Reactants and products are each at their lowest found, and apart, from runs that aren't among those timed here. Atoms count as bonded within 1.22 times the sum of their covalent radii plus 0.1 Å, and hollows of different stacking aren't told apart.", "search": "The learned potential PET-MAD began 18 scans and 40 guesses with the bonds half made, and refined the lowest, which it also tried at 24 other places. Another learned potential climbed from 32 copies of the lowest tops. DFT tried 4 of the lowest paths, and a lower one may exist. Moves between sites and conformers are taken to be faster than the step. One calculator jumped between all these structures, which is the likely cause of any warning on its trajectory's energy.", "known_errors": ["Against 15 barriers of small molecules on Ru, Rh, Ir and NiAl, derived from measurements (three are those of functionals that match molecular beams, one of them RPBE), the mean absolute error was 0.41 eV (46% of the mean size) in rev-vdW-DF2, 0.50 (55%) in r²SCAN+rVV10, 0.35 (39%) in optB88-vdW and 0.16 (18%) in RPBE. On average rev-vdW-DF2 put the 7 from the gas 0.56 eV (77%) too low, the 5 splittings on the surface 0.29 eV (31%) too low and the 3 recombinations 0.28 eV (22%) too high. In rev-vdW-DF2, 29 differences between them of over 0.2 eV (0.87 on average) were 58% off, and 86% had the right sign. So rev-vdW-DF2 missed our pass mark (0.2 eV and 25%, with differences under 50% off and 85% right in sign). RPBE met it. Trends between faces are barely tested. No measured case had a halogen, a precursor or a large ligand, or was on Mo or a silicide.", "In all 26 whole reactions that were checked against tabulated enthalpies (of metal halides, carbonyls and RuO₄), all four methods put the way from the gaseous precursor to the film too far uphill, by a mean 1.6 to 1.9 eV a molecule (47% to 57% of the mean size). Their spread doesn't show this error, and how it's shared among the steps is unknown.", "A random 162 steps were searched again on PET-MAD alone, about three times as hard and from another seed. In rev-vdW-DF2 its top was over 0.1 eV lower (about 14% of a typical barrier) in 24, and that much higher in 11. Only 10 of the lower ones were converged saddles that lead to the products, and those were at most 0.5 eV lower.", "As a test of the program alone, VASP made r²SCAN+rVV10 single points on the same structures for 1099 steps of smaller fragments without spin. Its barriers differed from our DFT code's by a mean 0.004 eV (0.6% of their mean size), and by at most 0.03."], "outcome": "The top is a saddle that was converged on DFT's forces, with a negative curvature along its mode. DFT relaxations from its two sides gave the structures before and after it. Those could stop at 0.05 eV/Å, so either may be a shelf and no true minimum.", "top_above_the_reactants_eV": {"rev-vdW-DF2": 1.16, "r²SCAN+rVV10": 1.24, "optB88-vdW": 1.16, "RPBE": 1.3, "range": "0.14 eV, 12% of their mean size (0.08 eV without RPBE)"}, "reaction_energy_eV": {"rev-vdW-DF2": 0.4, "r²SCAN+rVV10": 0.38, "optB88-vdW": 0.36, "RPBE": 0.36, "range": "0.04 eV, 11% of their mean size (0.04 eV without RPBE)", "signs": "agree"}, "rates": {"about": "By transition-state theory, at kT/h over the highest in free energy of the top and the two sides, with no tunnelling, diffusion or count of equivalent paths. Where two fragments meet, a constant is per site, and is to be multiplied by both coverages. The adsorbate's atoms vibrate harmonically on a rigid slab, with imaginary modes and those under 50 cm⁻¹ raised to that, which understates the entropy of what is loosely bound.", "°C": [200, 300, 400], "forward": {"rev-vdW-DF2_zero_point_change_to_the_top_eV": -0.03, "rev-vdW-DF2_prefactor_over_the_top_at_300_°C_per_s": "6.9e+11", "log10_rate_constant_per_s": {"rev-vdW-DF2": [-0.2, 1.9, 3.4], "r²SCAN+rVV10": [-1.1, 1.1, 2.7], "optB88-vdW": [-0.2, 1.9, 3.4], "RPBE": [-1.7, 0.7, 2.4], "range": [1.5, 1.2, 1.0], "range_without_RPBE": [0.9, 0.8, 0.7]}}, "backward": {"rev-vdW-DF2_zero_point_change_to_the_top_eV": 0.02, "rev-vdW-DF2_prefactor_over_the_top_at_300_°C_per_s": "1.1e+11", "log10_rate_constant_per_s": {"rev-vdW-DF2": [2.8, 4.2, 5.2], "r²SCAN+rVV10": [1.7, 3.3, 4.4], "optB88-vdW": [2.4, 3.9, 4.9], "RPBE": [0.9, 2.7, 3.9], "range": [1.9, 1.5, 1.3], "range_without_RPBE": [1.1, 0.9, 0.8]}}}, "in_rev-vdW-DF2": {"apart": {"Zr(CH3O)(CH3)*": "Zr to 5 Al; C to 1 Al", "Zr(CH3)*": "Zr to 5 Al", "CH3O*": "O to 2 Al"}, "along_the_path": {"before": {"eV_against_the_top_on_the_structures_mesh": -1.05, "parting_Zr1–O10_Å": 2.13, "bonded": "Zr to 5 Al; C to 1 Al; O to 1 Al"}, "top": {"eV_against_the_top_on_the_structures_mesh": 0.0, "parting_Zr1–O10_Å": 3.12, "bonded": "Zr to 5 Al and 1 Zr; C to 1 Al; O to 2 Al"}, "after": {"eV_against_the_top_on_the_structures_mesh": -0.13, "parting_Zr1–O10_Å": 3.95, "bonded": "Zr to 5 Al and 1 Zr; C to 1 Al; O to 2 Al"}}, "at_the_top": {"bonds_to_the_slab_Å": {"Zr1–Al(s)": [2.71, 2.77, 2.8, 2.96, 3.0], "Zr1–Zr(s)": [3.85], "C2–Al(s)": [2.31], "O10–Al(s)": [1.88, 2.28]}, "own_bonds_Å": {"Zr1–C2": 2.25, "C6–O10": 1.45}, "bader_charge_e": -0.77, "bader_charges_e": {"Zr1": 0.85, "C2": -0.68, "C6": 0.43, "O10": -1.4}, "work_function_eV": {"clean": 4.21, "with_it": 3.57}, "d_band_centre_of_the_bonded_atoms_when_clean_eV": 1.24, "largest_move_of_a_slab_atom_Å": 0.38, "wavenumbers_cm-1": "140i 86 94 98 123 143 165 176 205 212 321 376 386 544 573 933 1124 1125 1130 1347 1391 1406 1434 1439 2725 2812 2899 2964 2992 3004", "structure_Å": "Zr1 0.00 0.00 1.21; C2 1.96 0.08 2.31; H3 3.03 0.02 2.55; H4 1.46 -0.68 2.97; H5 1.64 1.11 2.61; C6 -3.75 0.46 2.37; H7 -3.21 1.39 2.62; H8 -3.76 -0.21 3.25; H9 -4.79 0.73 2.11; O10 -3.12 -0.21 1.26; Zr(s) -1.85 -1.98 -1.53; Al(s) 0.06 0.09 -1.50; Al(s) 0.54 -2.46 0.05; Al(s) 2.56 -0.37 0.13; Al(s) -0.50 2.58 -0.16; Al(s) -2.52 0.68 -0.27; Al(s) -4.42 -1.37 -0.21"}}, "run_times": ["a search for a fragment's poses with the learned potential PET-MAD (94 atoms): 552 s on 16 vCPUs (AMD EPYC).", "a search for a step's saddles with the learned potential PET-MAD (94 atoms): 1,715 s on 16 vCPUs (AMD EPYC).", "rev-vdW-DF2 search for a saddle and its ends in our DFT code, with the learned potential PET-MAD choosing the steps, 2 runs (94 atoms): 373 to 2,159 s each on 16 vCPUs (AMD EPYC, Intel Xeon).", "rev-vdW-DF2 relaxation of a slab in our DFT code (84 atoms): 34 s on 16 vCPUs (Intel Xeon).", "rev-vdW-DF2 single point on a slab in our DFT code, with a search for lower electronic states, 3 runs (84 to 94 atoms): 63 to 319 s each on 16 vCPUs (AMD EPYC, Intel Xeon).", "r²SCAN+rVV10 single point on a slab in our DFT code, with a search for lower electronic states, 2 runs (84 to 94 atoms): 99 to 317 s each on 16 vCPUs (AMD EPYC, Intel Xeon).", "optB88-vdW single point on a slab in our DFT code, with a search for lower electronic states, 2 runs (84 to 94 atoms): 56 to 69 s each on 16 vCPUs (AMD EPYC).", "RPBE single point on a slab in our DFT code, with a search for lower electronic states, 2 runs (84 to 94 atoms): 31 to 70 s each on 16 vCPUs (AMD EPYC, Intel Xeon).", "searches for saddles and their ends with a learned potential, and not DFT (94 atoms): 10 s on one shared H100.", "rev-vdW-DF2 force constants of an adsorbate by finite differences in our DFT code, 2 runs (94 atoms): 776 to 994 s each on 16 vCPUs (Intel Xeon)."]}